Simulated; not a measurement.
{"title": "HF splitting its H–F bond, from starts over Ga and AsH, on GaAs(110), with one OH on each top Ga and one H on each top As", "sort": "an etchant's dissociation", "process": "chemical etching, by neutral molecules or atoms in a vacuum, with no ions, light or solvent", "equation": "*AsH + HF(g) → F (on 1 Ga) + *AsH–H", "notation": "A star marks an atom that is bound to the rest of the solid, a dot a dangling bond, and (g) one molecule or atom in the gas.", "surface": "GaAs(110), with one OH on each top Ga and one H on each top As.", "molecules": ["HF, hydrogen fluoride"], "series": [{"series": "A molecule parts over two of the surface's atoms (the proton's relay: none; the surface: GaAs(110), with one OH on each top Ga and one H on each top As; the atoms to which its halves are drawn: Ga and AsH)", "what_changes": "the etchant", "here": "HF"}, {"series": "A molecule parts over two of the surface's atoms (the etchant: HF; the surface: GaAs(110), with one OH on each top Ga and one H on each top As; the atoms to which its halves are drawn: Ga and AsH)", "what_changes": "the proton's relay", "here": "none"}, {"series": "A molecule parts over two of the surface's atoms (the etchant: HF; the proton's relay: none; the atoms to which its halves are drawn: a cation and AsH)", "what_changes": "the surface and its site", "here": "GaAs(110), with one OH on each top Ga and one H on each top As; Ga and AsH"}], "method": {"slab": "The slab was cut from the bulk crystal, with 5 atomic layers and the same ending on its back. That and the lowest 2 atomic layers are held. The best arrangements from annealing with the learned potential PET-MAD-S were at most 0.01 eV lower in DFT. For this record DFT relaxed all but the 42 held atoms of the slab's 96 (Ga₃₀As₃₀H₂₄O₁₂), in a periodic cell of 11.98 by 11.30 Å at 90° (1.35 nm²) that is 25 Å high.", "dft": "Plane-wave PAW DFT, with a cutoff of 570 eV (around which the plane waves fade out), a 2×2 mesh of k-points shifted from Γ by 0.5 and 0.5 of a step, Gaussian smearing of 0.01 eV and a dipole correction. Each gas is one molecule in a box, at the same cutoff. Structures were converged on r²SCAN+rVV10's own forces, to 0.03 eV/Å unless a doubt says otherwise, by our optimiser, in which a learned potential only chooses the next point. Each energy is then a single point with a search for lower electronic states, magnetic ones included. The values in HSE06-D3(BJ), rev-vdW-DF2, RPBE and ωB97M-V are such single points on r²SCAN+rVV10's structures, and not those methods' own minima or saddles. RPBE has no dispersion term, so can put a state that dispersion binds, as it does a large adsorbed molecule, far too high.", "search": "Paths were searched with the potential PET-MAD (PET-MAD-S 1.6, learned from r²SCAN without spin), with D3(BJ) added. From 3 choices of reacting atoms it relaxed 224 poses with the bonds half made, tried to climb from 35 of them to saddles, and drove the bonds from 16 other starts, and found 28 paths, repeats included. 7 of the lowest paths were then tried in DFT. The record gives one that runs downhill from the gas if there is one, and otherwise the lowest, preferring those without side reactions. Each saddle has a negative curvature in DFT, and was followed down on both sides. A lower path, or another reaction altogether, may exist. Any barrier between the gas and the path's start wasn't searched for in DFT. Beside those counts, a second search from 40 new starts, with another learned potential, offered DFT two further paths.", "zero_point_terms": "They are harmonic, from the vibrations of 12 atoms at and around the reacting bonds, with all the others held.", "warnings": "The optimiser's points go through the program's interface for dynamics, which can warn of a trajectory's energy whenever the search jumps to an unrelated structure. A real change of electronic state at a given structure shows against its single point, and is then listed as a doubt."}, "known_errors": ["This sort of step hasn't been checked against measurements. Where 17 saddles from the same search were set against experiments, mostly for small molecules on silicon and metals, r²SCAN+rVV10's energy from the gas was off by 0.38 eV on average (70% of their mean size), and too low in 16.", "In a random 44 steps with a whole barrier, a harder search from another seed moved that by a mean 0.04 eV (3%), and lowered no highest saddle by over 0.05 eV, but in two it found only a barrier 0.3 or 0.5 eV (5 or 48%) higher. Of eight with a partial or stray path, it lowered one by 1.05 eV (75% of those barriers' mean). Of 11 with no barrier, it gave a saddle in one. ", "Energies are electronic ones, extrapolated to no smearing, with no zero-point, thermal or entropy terms and no spin–orbit coupling. They hold for this slab and coverage, and the slab's size wasn't varied for this case."], "doubts": ["Some of these results are doubtful; see the notes after them."], "reacting_bonds": {"mechanism_searched": "The molecule's F is drawn towards Ga, but may end elsewhere. Its H goes to AsH.", "site_and_mechanism": "over two bonded atoms", "bonds_to_form": ["As55–H98"], "bonds_to_break": ["F97–H98"], "pairs_that_the_search_drew_together": ["Ga49–F97"]}, "outcome": "One saddle was found on the path.", "values": [{"quantity": "barrier", "definition": "The energy of the saddle less that of the adsorbed complex. The path itself starts 0.44 eV above the latter, and no barrier between those two was calculated.", "eV": {"r²SCAN+rVV10": 1.59, "HSE06-D3(BJ)": 1.76, "rev-vdW-DF2": 1.63, "RPBE": 1.86, "ωB97M-V": 1.67}, "agreement": "The slab's 4 methods with dispersion span 0.17 eV, or 11% of r²SCAN+rVV10's value.", "zero_point_term_to_add_eV": {"r²SCAN+rVV10": -0.02}}, {"quantity": "saddle's energy from the gas", "definition": "The energy of the saddle less that of the reactants apart. It's negative where the saddle lies below the gas's level.", "eV": {"r²SCAN+rVV10": 0.7, "HSE06-D3(BJ)": 0.92, "rev-vdW-DF2": 0.8, "RPBE": 1.35, "ωB97M-V": 0.87}, "agreement": "The slab's 4 methods with dispersion agree on the sign, and span 0.22 eV, or 31% of r²SCAN+rVV10's value. RPBE, without dispersion, has the same sign as r²SCAN+rVV10.", "zero_point_term_to_add_eV": {"r²SCAN+rVV10": 0.05}}, {"quantity": "reverse barrier", "definition": "The energy of the saddle less that of the path's end.", "eV": {"r²SCAN+rVV10": 0.76, "HSE06-D3(BJ)": 0.71, "rev-vdW-DF2": 0.71, "RPBE": 0.67, "ωB97M-V": 0.81}, "agreement": "The slab's 4 methods with dispersion span 0.10 eV, or 13% of r²SCAN+rVV10's value.", "zero_point_term_to_add_eV": {"r²SCAN+rVV10": 0.01}}, {"quantity": "adsorption energy", "definition": "The energy of the adsorbed complex less that of the reactants apart. It's negative where the gas binds, before it reacts. Only places near the reacting sites were searched.", "eV": {"r²SCAN+rVV10": -0.89, "HSE06-D3(BJ)": -0.84, "rev-vdW-DF2": -0.84, "RPBE": -0.51, "ωB97M-V": -0.8}, "agreement": "The slab's 4 methods with dispersion agree on the sign, and span 0.09 eV, or 10% of r²SCAN+rVV10's value. RPBE, without dispersion, has the same sign as r²SCAN+rVV10.", "zero_point_term_to_add_eV": {"r²SCAN+rVV10": 0.07}}, {"quantity": "reaction energy", "definition": "The energy of the path's end less that of the reactants apart. It's negative where the step releases energy. The product is the minimum in which this path ends, and may not be the lowest.", "eV": {"r²SCAN+rVV10": -0.07, "HSE06-D3(BJ)": 0.21, "rev-vdW-DF2": 0.09, "RPBE": 0.68, "ωB97M-V": 0.05}, "agreement": "The slab's 4 methods with dispersion disagree on the sign, and span 0.28 eV. RPBE, without dispersion, has the opposite sign to r²SCAN+rVV10.", "zero_point_term_to_add_eV": {"r²SCAN+rVV10": 0.05}}, {"quantity": "reaction energy to the lowest product found", "definition": "The energy of the same bond's splitting, to the lowest product of a separate search over sites and conformers, which a learned potential proposed and DFT relaxed. No path to that product was calculated. This case's series take this value. Its route or site: over two bonded atoms. In it Ga37 is bonded to F97, As31, As43 and As47; As60 is bonded to H98, H78, Ga54 and Ga50; F97 is bonded to Ga37; H98 is bonded to As60. The lowest product also has Ga37–As60 parted, which its energy includes. In the lowest product F97 lies 2.0 Å under As60, where it may not get directly from the gas.", "eV": {"r²SCAN+rVV10": -0.24, "HSE06-D3(BJ)": 0.11, "rev-vdW-DF2": -0.12, "RPBE": 0.24, "ωB97M-V": -0.14}, "agreement": "The slab's 4 methods with dispersion disagree on the sign, and span 0.35 eV, or 146% of r²SCAN+rVV10's value. RPBE, without dispersion, has the opposite sign to r²SCAN+rVV10."}], "rate_constants": {"about": "log₁₀ of rates in s⁻¹ over one saddle at one site, by harmonic transition-state theory. Each takes its method's energies, and r²SCAN+rVV10's quantum vibrations of the atoms that the zero-point terms cover, with those under 50 cm⁻¹ raised to that. The spread is that of the methods with dispersion. It isn't the whole error, since tunnelling, other paths, anharmonic motion and the other atoms' entropy are left out. None is given where a barrier is too low for the theory, or from a molecule that the method binds by under 3kT. They haven't been checked against measurements, and aren't rates of growth or etching.", "tables": [{"of": "From the gas over the saddle. It's for a free site and an ideal gas at 1 Torr, and holds while adsorbed molecules mostly desorb again. None is given where they would mostly fill the site.", "rates": [{"celsius": 250, "log10_per_second": {"r²SCAN+rVV10": -4.9, "HSE06-D3(BJ)": -7.1, "rev-vdW-DF2": -5.9, "RPBE": -11.2, "ωB97M-V": -6.6}, "spread_in_decades": 2.2}, {"celsius": 600, "log10_per_second": {"r²SCAN+rVV10": -2.1, "HSE06-D3(BJ)": -3.4, "rev-vdW-DF2": -2.7, "RPBE": -5.9, "ωB97M-V": -3.1}, "spread_in_decades": 1.3}]}, {"of": "From the adsorbed complex over the saddle. The molecule can desorb instead, so this doesn't rank gases by how readily they react.", "rates": [{"celsius": 25, "log10_per_second": {"r²SCAN+rVV10": -14.4, "HSE06-D3(BJ)": -17.4, "rev-vdW-DF2": -15.2, "RPBE": -18.9, "ωB97M-V": -15.8}, "spread_in_decades": 3.0}, {"celsius": 250, "log10_per_second": {"r²SCAN+rVV10": -3.0, "HSE06-D3(BJ)": -4.7, "rev-vdW-DF2": -3.4, "RPBE": -5.6, "ωB97M-V": -3.8}, "spread_in_decades": 1.7}, {"celsius": 600, "log10_per_second": {"r²SCAN+rVV10": 3.1, "HSE06-D3(BJ)": 2.1, "rev-vdW-DF2": 2.8, "RPBE": 1.5, "ωB97M-V": 2.6}, "spread_in_decades": 1.0}]}, {"of": "Backwards from the path's end over the saddle.", "rates": [{"celsius": 25, "log10_per_second": {"r²SCAN+rVV10": -0.4, "HSE06-D3(BJ)": 0.5, "rev-vdW-DF2": 0.5, "RPBE": 1.2, "ωB97M-V": -1.3}, "spread_in_decades": 1.8}, {"celsius": 250, "log10_per_second": {"r²SCAN+rVV10": 5.3, "HSE06-D3(BJ)": 5.8, "rev-vdW-DF2": 5.8, "RPBE": 6.2, "ωB97M-V": 4.8}, "spread_in_decades": 1.0}, {"celsius": 600, "log10_per_second": {"r²SCAN+rVV10": 8.3, "HSE06-D3(BJ)": 8.6, "rev-vdW-DF2": 8.7, "RPBE": 8.9, "ωB97M-V": 8.0}, "spread_in_decades": 0.7}]}]}, "states": {"about": "All of these are r²SCAN+rVV10's, unless a key names another method. An atom's number is its place in the cell, and a bonded neighbour is any atom within about 1.3 times the sum of the covalent radii, which at a saddle can be a mere contact. Energies count from the surface before the step, with any arriving gas far away. An imaginary wavenumber is from DFT's curvature along a direction that the optimiser's model gave, so its size is a lower limit. Stiff vibrations are the harmonic ones above 1300 cm⁻¹, of the atoms around the reacting bonds alone. A slab's gap and edges are those of the whole thin slab at its k-points, surface states and underside included, so they aren't the material's own. Those points omit Γ, so they can overstate even the slab's gap, and serve only to compare states. Where a molecule has no bound empty level, its LUMO is a state of its box. The dipole is the whole cell's, and is positive where its positive end is on top.", "in_order": [{"state": "the surface before the step", "is": "a minimum", "stiff_vibrations_per_cm": [2224, 2226, 3816], "bonded_neighbours_Å": {"Ga49": "O61 1.81, As59 2.44, As55 2.44, As43 2.45", "As55": "H73 1.50, Ga51 2.44, Ga49 2.44, Ga40 2.45"}, "bader_charges_e": {"Ga49": 1.15, "As55": -0.32}, "gap_eV": {"r²SCAN+rVV10": 2.64, "HSE06-D3(BJ)": 3.11}, "band_edges_from_the_vacuum_eV": {"r²SCAN+rVV10": {"highest_filled": -5.56, "lowest_empty": -2.92}, "HSE06-D3(BJ)": {"highest_filled": -5.82, "lowest_empty": -2.71}}, "dipole_e_Å": 0.0}, {"state": "the arriving gas", "is": "a molecule of HF", "lengths_Å": {"F97–H98": 0.92}, "stiff_vibrations_per_cm": [4095], "bonded_neighbours_Å": {"F97": "H98 0.92", "H98": "F97 0.92"}, "bader_charges_e": {"F97": -0.72, "H98": 0.72}, "homo_lumo_gap_eV": {"r²SCAN+rVV10": 9.73, "HSE06-D3(BJ)": 10.74}}, {"state": "the adsorbed complex", "is": "a minimum off the path, the lowest that was found with the gas whole, which may lie at another site", "energy_eV": -0.89, "lengths_Å": {"F97–H98": 1.0, "H98–O65": 1.43, "F97–H70": 1.85}, "stiff_vibrations_per_cm": [2227, 2235, 2602, 3819], "bonded_neighbours_Å": {"O65": "H66 0.97, Ga51 1.85", "H70": "O69 0.97", "F97": "H98 1.00", "H98": "F97 1.00"}, "bader_charges_e": {"O65": -1.26, "H70": 0.62, "F97": -0.79, "H98": 0.73, "sum over the atoms from the gas": -0.06}, "gap_eV": {"r²SCAN+rVV10": 2.65, "HSE06-D3(BJ)": 3.12}, "dipole_e_Å": -0.17}, {"state": "the path's start", "is": "a minimum", "energy_eV": -0.45, "lengths_Å": {"As55–H98": 3.41, "F97–H98": 0.98, "Ga49–F97": 3.13}}, {"state": "the saddle", "is": "a saddle", "energy_eV": 0.7, "lengths_Å": {"As55–H98": 2.04, "F97–H98": 0.98, "Ga49–F97": 2.13}, "angles_deg": {"F97–H98–As55": 155}, "imaginary_wavenumber_per_cm": 85, "stiff_vibrations_per_cm": [2161, 2235, 2857, 3491], "bonded_neighbours_Å": {"Ga49": "O61 1.79, F97 2.13, As59 2.42, As43 2.45", "As55": "H73 1.52, Ga40 2.45, Ga51 2.45", "F97": "H98 0.98, Ga49 2.13", "H98": "F97 0.98"}, "bader_charges_e": {"Ga49": 1.29, "As55": -0.38, "F97": -0.75, "H98": 0.64, "sum over the atoms from the gas": -0.11}, "gap_eV": {"r²SCAN+rVV10": 2.48, "HSE06-D3(BJ)": 2.96}, "dipole_e_Å": -0.07, "other_bonds_since_the_reactants": "Ga49–As55 parted"}, {"state": "the path's end", "is": "a minimum", "energy_eV": -0.07, "lengths_Å": {"As55–H98": 1.5, "F97–H98": 2.51, "Ga49–F97": 1.81}, "stiff_vibrations_per_cm": [2112, 2216, 2269, 3521], "bonded_neighbours_Å": {"Ga49": "O61 1.80, F97 1.81, As43 2.45, As59 2.50", "As55": "H98 1.50, H73 1.51, Ga40 2.45, Ga51 2.46", "F97": "Ga49 1.81", "H98": "As55 1.50"}, "bader_charges_e": {"Ga49": 1.46, "As55": 0.18, "F97": -0.79, "H98": -0.17, "sum over the atoms from the gas": -0.96}, "gap_eV": {"r²SCAN+rVV10": 2.58, "HSE06-D3(BJ)": 3.05}, "dipole_e_Å": -0.09, "other_bonds_since_the_reactants": "Ga49–As55 parted"}]}, "structures": {"about": "Positions in Å of the reacting groups and the atoms that hold them, with the vacuum along +z. The minima and saddles are r²SCAN+rVV10's. The slab is periodic in its plane, so two bonded atoms may be printed a cell apart.", "the path's start": "Ga40 5.97 14.07 14.03; As43 4.00 9.90 14.04; Ga49 3.90 11.18 16.15; Ga51 8.07 11.32 15.96; As55 5.96 12.56 16.01; As59 2.03 12.75 15.86; O61 3.34 10.09 17.47; H73 6.03 13.51 17.18; F97 6.02 9.78 17.99; H98 6.99 9.90 17.87", "the saddle": "Ga40 6.03 14.09 13.99; As43 3.98 9.84 14.07; Ga49 3.39 10.79 16.24; Ga51 7.98 11.39 15.97; As55 5.99 12.80 16.08; As59 1.97 12.73 15.93; O61 2.59 9.76 17.47; H73 6.61 13.85 16.99; F97 5.11 10.30 17.40; H98 5.62 11.10 17.14", "the path's end": "Ga40 6.03 14.22 13.94; As43 3.94 9.81 14.01; Ga49 3.65 10.66 16.29; Ga51 7.98 11.28 16.12; As55 6.41 13.17 16.13; As59 2.15 12.62 15.94; O61 2.83 9.71 17.57; H73 7.11 14.29 16.88; F97 5.38 10.56 16.84; H98 5.16 13.05 16.93"}, "notes_on_the_results": {"doubts": ["The path's start lies 0.44 eV above the adsorbed complex. No path up to it was converged, so a higher saddle may lie there."]}, "run_times": ["search for the step's paths with the learned potential PET-MAD and D3(BJ) (98 atoms): 4,946 s on 16 vCPUs (AMD EPYC).", "starts for a second search with the learned potential PET-MAD and D3(BJ) (98 atoms): 379 s on 8 vCPUs (AMD EPYC).", "searches for saddles and their ends with a learned potential, and not DFT (98 atoms): 132 s on one shared H100.", "single points on a second search's paths with the learned potential PET-MAD and D3(BJ) (98 atoms): 77 s on 4 vCPUs (AMD EPYC).", "r²SCAN+rVV10 relaxation, with the learned potential PET-MAD choosing the steps, 7 runs (96 to 98 atoms): 74 to 357 s each on 16 vCPUs (AMD EPYC, AMD EPYC 9755, Intel Xeon).", "r²SCAN+rVV10 single point, with a search for lower electronic states, 10 runs (96 to 98 atoms): 165 to 460 s each on 16 vCPUs (AMD EPYC, Intel Xeon, Intel Xeon Platinum 8488C).", "r²SCAN+rVV10 relaxation of a molecule in the DFT code, with the learned potential PET-MAD choosing the steps (2 atoms): 11 s on 8 vCPUs (AMD EPYC).", "r²SCAN+rVV10 single point of a molecule in the DFT code, with a search for lower electronic states (2 atoms): 17 s on 8 vCPUs (AMD EPYC).", "r²SCAN+rVV10 search for saddles and their ends in the DFT code, with the learned potential PET-MAD choosing the steps (98 atoms): 1,812 s on 16 vCPUs (AMD EPYC).", "search for the lowest product with the learned potential PET-MAD and D3(BJ) (98 atoms): 330 s on 16 vCPUs (Intel Xeon).", "rev-vdW-DF2 single point, with a search for lower electronic states, 2 runs (96 to 98 atoms): 138 to 193 s each on 16 vCPUs (Intel Xeon).", "RPBE single point, with a search for lower electronic states, 2 runs (96 to 98 atoms): 96 to 319 s each on 16 vCPUs (AMD EPYC, Intel Xeon).", "HSE06-D3(BJ) single point, with a search for lower electronic states, 2 runs (96 to 98 atoms): 1,069 to 1,103 s each on 16 vCPUs (AMD EPYC, Intel Xeon).", "a run of the DFT code that needed more memory, 3 runs (96 to 98 atoms): 1,581 to 2,908 s each on 16 vCPUs (AMD EPYC, AMD EPYC 9755, Intel Xeon).", "ωB97M-V single point, with a search for lower electronic states, 2 runs (96 to 98 atoms): 83 s each on one H100.", "rev-vdW-DF2 single point of a molecule in the DFT code, with a search for lower electronic states (2 atoms): 9 s on 8 vCPUs (AMD EPYC).", "RPBE single point of a molecule in the DFT code, with a search for lower electronic states (2 atoms): 6 s on 8 vCPUs (AMD EPYC).", "HSE06-D3(BJ) single point of a molecule in the DFT code, with a search for lower electronic states (2 atoms): 12 s on 8 vCPUs (AMD EPYC).", "ωB97M-V single point of a molecule in the DFT code, with a search for lower electronic states (2 atoms): 30 s on 8 vCPUs (AMD EPYC).", "rev-vdW-DF2 single points on 3 structures in the DFT code, with a search for lower electronic states (98 atoms): 668 s on 16 vCPUs (Intel Xeon).", "RPBE single points on 3 structures in the DFT code, with a search for lower electronic states (98 atoms): 301 s on 16 vCPUs (AMD EPYC).", "HSE06-D3(BJ) single points on 3 structures in the DFT code, with a search for lower electronic states (98 atoms): 3,199 s on 16 vCPUs (AMD EPYC).", "ωB97M-V single points on 3 structures in the DFT code, with a search for lower electronic states (98 atoms): 241 s on one H100.", "r²SCAN+rVV10 force constants by finite differences in the DFT code, 4 runs (96 to 98 atoms): 2,252 to 3,167 s each on 16 vCPUs (AMD EPYC, Intel Xeon).", "r²SCAN+rVV10 force constants by finite differences in the DFT code (2 atoms): 25 s on 8 vCPUs (AMD EPYC)."]}